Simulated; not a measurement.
{"formula": "ErCu4Ag", "space_group": "F-43m", "property": "electric field gradients and quadrupole couplings", "method": {"name": "r²SCAN", "program": "our DFT code", "known_error": "In our tests on 74 crystals, 83 quadrupole couplings of various elements lay typically 10% from the measured ones, and within 25% four times in five, though small ones can be far off."}, "notes": ["The gradients are for atoms at rest. Vzz is the tensor's principal value of largest size. A coupling is the size of eQVzz/h, for the isotope's tabulated quadrupole moment Q (Stone, IAEA, INDC(NDS)-0833, 2021).", "In our tests on five metals of lanthanides with 4f in the core, each relaxed in both codes, our DFT code's and VASP's gradients at atoms other than the lanthanide and Pt differed by up to a quarter, and small ones and their asymmetries by more.", "Any hyperfine field from the 4f moments of Er is left out.", "The remaining notes are on the crystal's structure and ground state.", "Er is calculated as trivalent, with its 4f electrons held in the core, so their moment and levels are left out. Its PAW file is pslibrary's, regenerated with an added f projector that was set by agreement with VASP."], "values": {"sites": {"Er": {"Vzz_1e21_V_per_m2": 0.0}, "Cu": {"Vzz_1e21_V_per_m2": -4.01, "asymmetry": 0.0, "Vzz_axis": "along ⟨111⟩", "isotope": "63Cu", "quadrupole_coupling_size_MHz": 21.3, "highest_NQR_line_MHz": 10.7}, "Ag": {"Vzz_1e21_V_per_m2": 0.0}}}, "structure": {"cell": {"a": 7.041}, "sites": [["Er", "4a", 0, 0, 0], ["Cu", "16e", 0.6241, 0.6241, 0.6241], ["Ag", "4c", 0.25, 0.25, 0.25]], "relaxed_in": "r²SCAN", "starting_structure": "a calculated one from the Materials Project"}, "ground_state": {"method": "r²SCAN", "program": "our DFT code", "energy_above_hull_meV_per_atom": 0, "magnetic_order_without_4f_moments": "none"}, "notes_on_the_results": {"notes": ["Among the atoms of Cu, Vzz lies along 4 different directions.", "By Löwdin's projections, Cu's d orbitals hold 9.75 electrons, and dxy + dx²−y² − (dxz + dyz)/2 − dz² is 0.00, with z along the axis of Vzz. These counts move charge from anions to cations, so they compare only between sites with like neighbours, and to about 0.03 electron. A positive imbalance makes Vzz more positive, but uneven p orbitals, which aren't counted, often outweigh it."]}, "run_times": {"this_property": ["Our DFT code, r²SCAN single point with electric field gradients, 2 runs (6 atoms): 24 s (13×13×13 k-mesh) and 40 s (17×17×17 k-mesh) on 4 vCPUs (AMD EPYC).", "Our DFT code, r²SCAN single point (6 atoms, 1,024 k-points): 11 s on 4 vCPUs (AMD EPYC).", "Together these used 5.0 vCPU-minutes."]}}